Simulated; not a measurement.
{"formula": "Ir6Sn2B", "space_group": "Fm-3m", "property": "relaxed structure and formation energy", "method": {"name": "r²SCAN", "program": "our DFT code", "known_error": "On alloys and other crystals with few anions or none in our tests, it missed measured formation enthalpies by 0.05 eV per atom and volumes by 1.5% on average. Its competing phases and elements may have used any of our builds. Put on one zero, their energies agreed within 0.13 meV per atom in nine of ten, but about one magnetic run in fifty ended in another state."}, "notes": ["A learned potential took the relaxation's first steps, and DFT finished it. No distortion of lower symmetry was looked for, except any that an order of spins or orbitals brings, so the crystal may be unstable against one.", "The values with spin–orbit coupling rest on a further run, with no atom moved. All the others leave it out. In our tests on six compounds, our DFT code and VASP differed by 0.01 eV per atom on average in the coupling's effect on the formation energy.", "The hull is built from a list of measured and predicted phases of these elements, in the same method. Most of those were relaxed by a learned potential and then loosely by DFT, which in a few left the potential's cell as it was.", "In our tests the cohesive energies of 22 transition metals missed by 0.4 eV per atom on average, and a compound carries its elements' errors in proportion.", "The states at the Fermi level are averaged over about 0.1 eV.", "Our list of phases has no other structure of this formula, so none was compared.", "r²SCAN puts grey tin, the reference for Sn, about 0.1 eV per atom too far below white tin, the metal (against the real difference in Mehl et al., arXiv:2010.07168). So a metal's formation energy can be about 0.1 eV too high for each Sn atom, as our fit to measured intermetallics also finds, with a wide scatter. That changes its energy above the hull only where elemental Sn is a competing phase."], "structure": {"cell": {"a": 8.076}, "sites": [["Ir", "24e", 0.2569, 0, 0], ["Sn", "8c", 0.25, 0.25, 0.25], ["B", "4a", 0, 0, 0]], "relaxed_in": "r²SCAN", "before_relaxation": {"source": "a calculated one from the Alexandria database", "space_group": "Fm-3m", "cell": {"a": 8.151}, "sites": [["Ir", "24e", 0.2572, 0, 0], ["Sn", "8c", 0.25, 0.25, 0.25], ["B", "4a", 0, 0, 0]]}}, "values": {"formation_energy_eV_per_atom": -0.139, "energy_above_hull_meV_per_atom": 56, "cohesive_energy_eV_per_atom": 6.3, "band_gap_eV": 0.0, "states_at_fermi_level_per_eV_per_atom": 0.3, "unenhanced_sommerfeld_coefficient_mJ_per_K2_per_mol_of_atoms": 0.7, "density_g_per_cm3": 17.67, "volume_Å3_per_atom": 14.63, "magnetic_order": "none", "formation_energy_with_spin_orbit_eV_per_atom": -0.097, "band_gap_with_spin_orbit_eV": 0.0, "states_at_fermi_level_with_spin_orbit_per_eV_per_atom": 0.37, "dimensions_of_bonding": 3, "is_polar": false, "nearest_neighbours_Å": {"Ir–B": 2.07, "Ir–Sn": 2.86}, "neighbours": {"Ir": "1 B at 2.07 Å, 8 Ir (4 at 2.78 and 4 at 2.93 Å) and 4 Sn at 2.86 Å", "Sn": "12 Ir at 2.86 Å [cuboctahedron]", "B": "6 Ir at 2.07 Å [BIr₆ octahedron]"}, "lowest_mixture_of_other_formulas": [{"formula": "Ir7Sn4B3", "space_group": "P6_3/m", "share_of_atoms": 0.518, "formation_energy_eV_per_atom": -0.304, "structure_is_from": "the Materials Project"}, {"formula": "Ir", "share_of_atoms": 0.333}, {"formula": "IrSn", "space_group": "P6_3/mmc", "share_of_atoms": 0.148, "formation_energy_eV_per_atom": -0.253, "structure_is_from": "the Materials Project"}], "energy_above_that_mixture_meV_per_atom": 56}, "notes_on_the_results": {"notes": ["The formation energy is relative to fcc Ir, grey Sn and α-rhombohedral B.", "No lower state came from starting with parallel spins."]}, "run_times": {"relaxation_and_ground_state": ["The learned potential PET-MAD, first guess at the structure, which DFT may not use (9 atoms): 12 s on 4 vCPUs (Intel Xeon).", "Our DFT code, r²SCAN single point, 5 runs (9 atoms): from 4 s (6×6×6 k-mesh, light settings) to 11 s (6×6×6 k-mesh, spin-polarised, light settings) on 4 vCPUs, summing to 36 s.", "Our DFT code, r²SCAN relaxation (9 atoms, 7×7×7 k-mesh, 4 steps): 10 s on 4 vCPUs (Intel Xeon).", "Our DFT code, r²SCAN single point with band energies (9 atoms, 7×7×7 k-mesh, bands at 72 k-points): 10 s on 4 vCPUs (AMD EPYC).", "Our DFT code, r²SCAN single point with density of states (9 atoms, 5×5×5 k-mesh, 10×10×10 k-mesh for the density of states): 11 s on 4 vCPUs (Intel Xeon).", "Our DFT code, r²SCAN+SOC single point with density of states (9 atoms, 5×5×5 k-mesh, 10×10×10 k-mesh for the density of states): 10 s on 16 vCPUs (Intel Xeon).", "Together these used 7.9 vCPU-minutes."]}}